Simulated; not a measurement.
{"formula": "CrNi2Rh3", "space_group": "Cmmm", "property": "Bader charges", "method": {"name": "r²SCAN, with Bader's analysis of the density", "program": "our DFT code", "known_error": "In our tests on over 100 crystals, our DFT code's and VASP's mean charges of an element differed by 0.01 e in the median, and by about 0.3 e at most, in perchlorates, where our DFT code's match a calculation with all the electrons."}, "notes": ["Sites are numbered by element in the order of the structure's list, and are given only where an element's atoms differ by 0.05 e or more.", "A Bader charge is not an oxidation state: in a salt it's usually smaller, and in an alloy it also counts how the atoms share the space.", "Our own script averages the atoms' charges, and gives any maximum of the density on a bond between two like atoms of a non-metal or metalloid to those atoms.", "Electrons between the atoms, as in an electride, count as an atom's unless the density has a maximum there.", "The remaining notes are on the crystal's structure and ground state.", "r²SCAN puts the magnetic metals Cr, Fe and Co too low in energy beside many of their compounds, so one that has been made can seem unstable, most of all where that element is among its competing phases.", "r²SCAN can give a metal moments that are too large, or that the real one lacks, and can choose the wrong order."], "structure": {"cell": {"a": 3.768, "b": 11.302, "c": 7.168}, "sites": [["Cr", "4i", 0, 0.3415, 0], ["Ni", "2a", 0, 0, 0], ["Ni", "2d", 0, 0, 0.5], ["Ni", "4j", 0, 0.3286, 0.5], ["Rh", "4l", 0, 0.5, 0.2554], ["Rh", "8n", 0, 0.1663, 0.2491]], "relaxed_in": "r²SCAN", "starting_structure": "a calculated one from the Alexandria database"}, "values": {"mean_charges_e": {"Cr": 0.95, "Ni": 0.14, "Rh": -0.41}, "charges_of_unlike_sites_e": {"Ni1": -0.01, "Ni2": 0.18, "Ni3": 0.19, "Rh1": -0.37, "Rh2": -0.43}, "mean_basin_volumes_Å3": {"Cr": 9.7, "Ni": 10.7, "Rh": 15.1}}, "ground_state": {"method": "r²SCAN", "program": "our DFT code", "energy_above_hull_meV_per_atom": 71, "magnetic_order": "ferrimagnetic"}, "run_times": {"this_property": ["Our DFT code, r²SCAN single point with Bader charges (12 atoms, 600 k-points, spin-polarised): 49 s on 16 vCPUs (AMD EPYC)."]}}